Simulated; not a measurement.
{"formula": "SnGe3Se4", "space_group": "Pmn2_1", "property": "band gap", "method": {"name": "HSE06, without phonons or spin–orbit coupling, but for the values that name the coupling", "program": "dft", "known_error": "In our tests on 27 semiconductors to which it gave under 1 eV, HSE06 missed the measured gap by 0.2 eV on average."}, "notes": ["HSE06's band edges were sought on its k-mesh, at points where the ground state's bands lie at or near their edges, and where its own levels pointed to a narrower gap. So a place that symmetry doesn't fix is usually taken from those bands, and is only rough.", "The change that spin–orbit coupling makes to the gap is from HSE06 made self-consistent with it.", "Coordinates of k are in the reciprocal axes of the conventional cell."], "values": {"band_gap_eV": 0.81, "gap_type": "direct", "valence_top_at": "near k = (0.28, 0, 0)", "conduction_bottom_at": "near k = (0.28, 0, 0)", "least_direct_gap_eV": 0.81, "band_gap_with_spin_orbit_eV": 0.79, "least_direct_gap_with_spin_orbit_eV": 0.79}, "structure": {"cell": {"a": 7.354, "b": 11.109, "c": 5.952}, "sites": [["Sn", "2a", 0, 0.1542, 0], ["Ge", "2a", 0, 0.8241, 0.4824], ["Ge", "4b", 0.2533, 0.6633, 0.9814], ["Se", "2a", 0, 0.1781, 0.5247], ["Se", "2a", 0, 0.8154, 0.0408], ["Se", "4b", 0.2454, 0.67, 0.5398]], "relaxed_in": "r²SCAN+rVV10", "starting_structure": "a calculated one from the Alexandria database"}, "ground_state": {"method": "r²SCAN+rVV10", "program": "dft", "energy_above_hull_meV_per_atom": 136, "band_gap_eV": 0.38, "band_gap_with_spin_orbit_eV": 0.36, "magnetic_order": "none"}, "run_times": {"this_property": ["HSE06 single point with band energies (16 atoms, 32 k-points, bands at 2 k-points): 64 s on 32 vCPUs (Intel Xeon).", "HSE06 single point with band energies (16 atoms, 8 k-points, bands at 2 k-points): 13 s on 16 vCPUs (AMD EPYC).", "HSE06+SOC single point with band energies (16 atoms, 8 k-points, bands at 2 k-points): 2.4 min on 32 vCPUs (Intel Xeon).", "Together these used 1.9 vCPU-hours."]}}